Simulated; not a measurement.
{"formula": "Sr3ScP3", "space_group": "P2_1/c", "property": "doping limits", "method": {"name": "r²SCAN+rVV10 supercells of the charged native defects, at one k-point, corrected for their size, and set against HSE06's band edges", "program": "VASP 6.6.1, with our DFT code for the band edges and the permittivity, and pydefect 0.10.1 for the correction", "known_error": "Where two crystals' limits differed by 0.75 eV or more, the one with the lower value had reached the higher measured carrier density in 26 of 26 p-type pairs, mostly against three oxides, and 36 of 47 n-type ones, and in wide gaps the limits can be too hopeful by 0.7 eV or more."}, "notes": ["The limits are from vacancies of Sr, Sc and P; interstitial Sr, Sc and P; the antisites P on Sr, P on Sc, Sr on P, Sc on P, Sc on Sr and Sr on Sc. Net charges are in brackets, with any spin. With its electrons paired, each is taken at its usual charges, or, if it has none, at growing charges of both signs, up to one that is too great for it, and beyond 4 only as far as its ions' full charges lead. Unpaired electrons are tried where one of those states has a level for them. A listed state needn't be the defect's stable one anywhere in the gap, and at a high charge may include carriers that the host traps beside it. The supercell has 56 atoms, and its images lie 11.6 Å apart. There, at one mean-value k-point, away from Γ, VASP relaxed 165 defect structures with PBEsol, and then, with r²SCAN+rVV10, each defect's best at each charge that it held. A relaxation stops, often at its first step in the second functional, once it is predicted to gain under 4 meV more in the first or 8 meV in the second, and that gain is counted. One that runs out of steps may have up to 50 meV left. The size correction (after Kumagai and Oba) uses a static permittivity of 13.9 to 14.9 by axis.", "A limit is the Fermi level at which the first of these native defects costs nothing, and says nothing of whether a dopant dissolves or is shallow.", "The remaining notes are on the crystal's structure and ground state.", "The gap in r²SCAN+rVV10 is typically 20 to 30% too narrow, by our tests."], "caution": "The crystal's structure or ground state is in some doubt; see the notes after the results.", "structure": {"cell": {"a": 8.717, "b": 7.664, "c": 12.157, "beta": 96.72}, "sites": [["Sr", "4e", 0.0901, 0.1666, 0.1269], ["Sr", "4e", 0.3125, 0.7356, 0.79], ["Sr", "4e", 0.4008, 0.2336, 0.9201], ["Sc", "4e", 0.1716, 0.5882, 0.0486], ["P", "4e", 0.0842, 0.0584, 0.3644], ["P", "4e", 0.2584, 0.6068, 0.5131], ["P", "4e", 0.3805, 0.0766, 0.6636]], "relaxed_in": "r²SCAN+rVV10", "starting_structure": "a calculated one from the Alexandria database"}, "values": {"host_band_gap_eV": 2.35, "p_type_limit_above_valence_band_eV": 0.88, "n_type_limit_below_conduction_band_eV": -0.29, "growth_for_these_limits": "the best for each doping"}, "ground_state": {"method": "r²SCAN+rVV10", "program": "our DFT code", "energy_above_hull_meV_per_atom": 33, "magnetic_order": "none"}, "notes_on_the_results": {"notes": ["Aligned by the mean electrostatic potential, HSE06's valence-band top lies 0.25 eV below r²SCAN+rVV10's, and its conduction-band bottom 0.22 eV above r²SCAN+rVV10's, whose gap is 1.89 eV with the supercell's settings. The chemical potentials are bounded by the crystal's competing phases, calculated in our DFT code with r²SCAN+rVV10 at 0 K. Any lower form of its own formula is ignored. These energies put the crystal 13 meV per atom above its competing phases of other formulas, which is within the functional's error, so it is taken as level with them, which narrows the chemical potentials' range or fixes them.", "p-type limit: 0.88 eV, counted from the valence-band top into the gap. With the Fermi level there, interstitial Sr (2+) costs nothing. This is with chemical potentials, counted from the elements at 0 K, of −0.99 eV for Sr, −1.73 eV for Sc and −1.69 eV for P, in equilibrium with solid ScP from the Materials Project, solid Sr₃P₂ from the Materials Project and solid Sr₅P₄ (structure by analogy). The limit depends on how stable solid Sr₅P₄ really is, for which only a predicted structure was used.", "In that growth, with the Fermi level at the valence-band top, the formation energies, in the order in which the donors would pin it, are −1.76 eV for interstitial Sr (2+), −2.46 eV for interstitial Sc (3+), −1.19 eV for interstitial Sc (2+, spin 1/2), −1.38 eV for Sr on P (4+, spin 1/2), −0.68 eV for the P vacancy (2+, spin 1/2), −0.77 eV for the P vacancy (3+), −0.24 eV for Sc on Sr (+), −0.68 eV for Sr on P (3+), −0.85 eV for Sc on P (4+), −0.95 eV for Sc on P (5+, spin 1/2), −0.90 eV for Sr on P (5+), −0.67 eV for Sc on P (6+), 0.00 eV for interstitial Sr (+, spin 1/2), 0.42 eV for interstitial P (4+, spin 1/2), 0.42 eV for interstitial P (3+), 0.43 eV for Sc on P (3+, spin 1/2), 0.44 eV for Sr on P (2+, spin 1/2), 0.83 eV for P on Sc (2+), 0.84 eV for interstitial P (2+, spin 1/2), 0.44 eV for the P vacancy (+), 2.33 eV for P on Sr (3+), 1.76 eV for Sc on P (2+, spin 1), 1.23 eV for interstitial P (+), 2.55 eV for P on Sr (2+, spin 1/2), 2.16 eV for P on Sc (+, spin 1/2), 2.91 eV for P on Sr (+) and 3.50 eV for Sc on P (+, spin 1/2). Where a defect costs more at a greater charge, by these energies it never takes that charge with the Fermi level in the gap. For Sr on P (+), a lower form of Sr on P (3+) and a lower form of Sc on P (6+) there is only a rough estimate from PBEsol, by which each would pin the Fermi level later. Interstitial Sr (2+) has 5 P at 2.86 to 3.45 Å and 3 Sr at 3.16 to 3.48 Å.", "n-type limit: −0.29 eV, counted from the conduction-band bottom into the gap, and so inside the band. Only with the Fermi level there would the Sc vacancy (3−) cost nothing. By HSE06's edges that is too near the edge to tell whether n-type doping is hindered. This is with chemical potentials, counted from the elements at 0 K, of −0.41 eV for Sr, −0.85 eV for Sc and −2.57 eV for P, in equilibrium with solid ScP from the Materials Project, solid Sr₃P₂ from the Materials Project and solid Sr₅P₃ (structure by analogy). The limit depends on how stable solid Sr₅P₃ really is, for which only a predicted structure was used.", "In that growth, with the Fermi level at the conduction-band bottom, the formation energies, in the order in which the acceptors would pin it, are 0.88 eV for the Sc vacancy (3−), 0.96 eV for the Sr vacancy (2−), 3.73 eV for P on Sr (5−), 3.20 eV for P on Sc (4−), 0.83 eV for Sr on Sc (−), 3.78 eV for P on Sr (4−, spin 1/2), 1.97 eV for the Sc vacancy (2−, spin 1/2), 3.15 eV for P on Sr (3−), 3.54 eV for P on Sc (3−, spin 1/2), 1.56 eV for interstitial P (−), 3.85 eV for P on Sr (2−, spin 1/2), 3.91 eV for P on Sc (2−), 2.94 eV for the Sr vacancy (−, spin 1/2), 4.41 eV for P on Sc (−, spin 1/2) and 4.61 eV for P on Sr (−). Where a defect costs more at a greater charge, by these energies it never takes that charge with the Fermi level in the gap. Around the Sc vacancy (3−), its 4 nearest P (at first 2.50 to 2.59 Å away) move about 0.2 Å outwards.", "P on Sc (4+) and P on Sc (3+) are left out, since each doesn't hold that charge here, and takes electrons from the valence band or from distant atoms. The P vacancy (3−), the P vacancy (−), the P vacancy (2−), interstitial P (3−), interstitial P (2−), P on Sc (6−), P on Sc (5−), Sr on P (−), Sc on P (2−) and Sc on P (−) are left out, since each doesn't hold that charge here, and gives electrons to the conduction band or to distant atoms. Whether a defect holds a charge was tested only in PBEsol or r²SCAN, so a state that is left out might be held with the Fermi level between r²SCAN's band edge and HSE06's. The n-type limit lies beyond r²SCAN's own band edge, so such a state could pin the Fermi level sooner. A hole or an electron in a wide orbital that is made of a band's own states is taken to move with that band's edge from r²SCAN to HSE06. The formation energies above include that change, which is 0.22 eV for Sc on P (2+, spin 1), 0.22 eV for Sc on P (3+, spin 1/2), 0.22 eV for Sc on P (+, spin 1/2) and 0.25 eV for the Sr vacancy (−, spin 1/2).", "The remaining notes are on the crystal's structure and ground state.", "The crystal lies 33 meV per atom above another structure of this formula, one built by analogy with a form of Sr₃InP₃, in space group Pnma."]}, "run_times": {"this_property": ["Our DFT code, r²SCAN single point (28 atoms, 18 k-points): 25 s on 4 vCPUs (Intel Xeon).", "Our DFT code, r²SCAN single point (28 atoms, 48 k-points): 15 s on 16 vCPUs (AMD EPYC).", "Our DFT code, r²SCAN single point with band energies, 4 runs (28 atoms): from 14 s (18 k-points, bands at 24 k-points) to 28 s (18 k-points, bands at 58 k-points) on 16 vCPUs, summing to 77 s.", "Our DFT code, HSE06 single point with band energies (28 atoms, 12 k-points, bands at 3 k-points): 4.4 min on 32 vCPUs (Intel Xeon).", "Our DFT code, r²SCAN DFPT Γ-point phonons, permittivity and Born charges with their ground state (28 atoms, 18 k-points, further k-points of its own for the field's response): 5.0 min on 16 vCPUs (Intel Xeon).", "pydefect, finite-size charge corrections, 209 runs: 1 to 5 s each on 4 vCPUs, summing to 7.7 min.", "Its runs, timed or not, include those on the perfect crystal, and any on an element, but not those behind its hull of competing phases."]}}